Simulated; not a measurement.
{"material": "ZrSi on CdS(000-1)", "family": "semiconductors under one contact", "design": {"semiconductor": "CdS", "face": "(000-1)", "contact": "ZrSi"}, "name": "ZrSi on CdS(000-1)", "semiconductor": "CdS", "semiconductor_face": "(000-1)", "contact": "ZrSi", "contact_structure": "FeB type", "contact_space_group": "Pnma", "spin": "none, so any magnetic order is left out", "terminating_element": null, "segregated_element": null, "method": "Periodic cells of alternating semiconductor and contact, each with two interfaces and its own orientation of the contact, which takes the strain. The learned potential PET-MAD chose each cell's endings and arrangement. Our DFT code then relaxed all but the semiconductor's middle in r²SCAN (PAW, 480 eV). A barrier joins r²SCAN's Fermi level to the bulk's HSE06 band edges through the electrostatic potential in that middle, with spin–orbit coupling in the valence edge. It is the named face's, and the interface energy is the mean of that face's and the opposite one's. The interface energy is against the bulk semiconductor and the strained contact, whose strain energy is the learned potential's, at the chemical potentials given, which are in the middle of any range that is left free, and against the pure element for any added atoms. That with no reservoir has each cell at the potentials that favour it least, of those that the two crystals allow. A relaxation has settled once its forces are under 0.12 eV/Å and the next step promises under 0.03 eV, or once they are under 0.35 eV/Å and two steps have gained under 0.03 eV.", "check_against_measurements": {"summary": "The calculated electron barriers were compared with 84 published values, for cleanly laid metals and a few silicides on 16 semiconductors, and their difference between two semiconductors under one contact was 0.42 eV off (root mean square), or 0.38 eV without two partly finished cases. Diamond, SiC, GaN and ZnO were then set aside, as their barriers had been 0.6 to 1.2 eV off in separate checks of changing the contact, and on the other eleven it was 0.30 eV off, against 0.58 eV for predicting none, with barriers that were 0.16 eV too low on average, and nearly 0.4 eV on ZnS, ZnTe and CdTe. The difference between two contacts on one III–V crystal was worse than predicting none, and so was that between two nitrides or other such compounds on Si or Ge. On Ge, counting a later comparison, six of the seven contacts that were calculated under 0.35 eV measure 0.49 to 0.60. The ordered alloys, InAs, GaSb, AlSb, AlP, BP, BAs, BeTe, CdSe, the polar faces of CdS, compound contacts on any of these but Si and Ge, hole barriers, interface energies and the effect of changing the face are unchecked.", "properties": {"electron barrier": {"bar": "missed, with an error in a change of 0.42 eV, against a bar of 0.40 and 1.50 for predicting no change, once two partly finished cases are counted", "least_change_taken_as_resolved": "0.45 eV"}}, "failed": {"a barrier's change between two contacts on one III–V crystal": "an error in a change of 0.22 eV, against a bar of 0.40 and 0.17 for predicting no change", "a barrier's change between two nitrides or other such compounds on Si or Ge": "an error in a change of 0.36 eV, against a bar of 0.40 and 0.26 for predicting no change"}}, "notes": ["on this polar face the barrier is rough, as the potential's slope in the semiconductor's middle is followed in a straight line to the face", "every interface is clean and at 0 K; the search lets the outer 3 to 4 Å of each crystal mix, which for a reactive metal can take up most or all of the contact, as that may be only 11 Å thick", "the search is short and can miss the lowest arrangement, and the barriers have no image lowering or band bending", "the k-mesh is shifted to leave out the zone's centre, so states at a band's very edge aren't sampled; a negative barrier means that the Fermi level lies in the band, and its size is rough", "VASP supplied the band edges' small steps from the k-mesh to the true extrema, and the spin–orbit shift", "the search could add or remove outer atoms, so the element that meets the contact needn't be the one that usually ends this face"], "caution": "Some of these results are doubtful; see the notes after them.", "electron_barrier_eV": 0.46, "hole_barrier_eV": 1.71, "hse06_band_gap_eV": 2.16, "interface_energy_J_per_m2": -0.47, "interface_energy_with_no_reservoir_J_per_m2": 1.03, "values_are": "means over the cells", "cells_without_a_result": 0, "barrier_standard_error_eV": 0.18, "barrier_standard_error_is": "from these cells' scatter", "chemical_potentials_against_the_elements_eV": {"Cd": -0.81, "S": -0.81, "Zr": -0.99, "Si": -0.99}, "cells": [{"contact_face": "(100)", "contact_strains_percent": [-1.9, -4.8], "area_angstrom2": 75.3, "formula": "Cd35S43Si24Zr33", "electron_barrier_eV": 0.64, "hole_barrier_eV": 1.52, "interface_energy_J_per_m2": -0.58, "rough_electron_barrier_at_the_opposite_face_eV": -0.72, "depth_of_the_deepest_atom_whose_bonding_differs_from_the_bulks_angstrom": 4.2, "k_mesh": [4, 4, 1], "largest_force_eV_per_angstrom": 0.072, "relaxation_settled": true, "thickest_mixed_layer_angstrom": 1.0, "contact_atoms": 57, "contact_atoms_over_3.6_angstrom_from_the_semiconductors": 36, "structure_from_the_learned_potential": {"lattice_angstrom": [[6.256, 3.612, 0.0], [-8.341, 7.223, 0.0], [3.049, 0.521, 38.98]], "species": ["Si", "Si", "Si", "Si", "Si", "Si", "Si", "Si", "Zr", "Zr", "Zr", "Zr", "Zr", "Zr", "Zr", "Zr", "S", "S", "S", "S", "S", "S", "Zr", "Cd", "Cd", "Cd", "Cd", "Cd", "S", "S", "S", "S", "S", "Cd", "Cd", "Cd", "Cd", "Cd", "S", "S", "S", "S", "S", "Cd", "Cd", "Cd", "Cd", "Cd", "S", "S", "S", "S", "S", "Cd", "Cd", "Cd", "Cd", "Cd", "S", "S", "S", "S", "S", "Cd", "Cd", "Cd", "Cd", "Cd", "S", "S", "S", "S", "S", "Cd", "Cd", "Cd", "Cd", "Cd", "S", "S", "S", "S", "S", "Cd", "Cd", "Cd", "Cd", "S", "S", "S", "S", "Cd", "S", "S", "S", "Zr", "Zr", "Zr", "Zr", "Zr", "Zr", "Zr", "Zr", "Si", "Si", "Si", "Si", "Si", "Si", "Si", "Si", "Zr", "Zr", "Zr", "Zr", "Zr", "Zr", "Zr", "Zr", "Si", "Si", "Si", "Si", "Si", "Si", "Si", "Si", "Zr", "Zr", "Zr", "Zr", "Zr", "Zr", "Zr", "Zr"], "cartesian_positions_angstrom": [[5.313, 3.384, -15.268], [2.185, 1.577, -15.268], [-0.411, 6.053, -15.105], [-3.534, 4.245, -15.089], [-2.72, 6.448, -14.655], [0.409, 8.25, -14.654], [-0.109, 1.932, -14.653], [3.017, 3.736, -14.652], [-7.082, 6.809, -13.706], [-3.956, 8.622, -13.704], [1.762, 5.879, -13.415], [-1.358, 4.077, -13.398], [-1.164, 7.365, -12.69], [4.678, 4.476, -12.7], [-4.278, 5.546, -12.687], [1.554, 2.653, -12.695], [-5.476, 7.714, -11.77], [-2.363, 9.557, -11.766], [0.941, 7.36, -11.197], [-2.247, 5.538, -11.16], [2.631, 4.448, -11.178], [-0.567, 2.596, -11.148], [0.183, 4.973, -10.79], [-4.206, 7.229, -9.249], [-2.094, 10.792, -9.223], [-2.146, 3.57, -8.853], [2.273, 3.509, -8.615], [0.008, 7.455, -8.6], [-6.286, 8.318, -8.153], [-2.202, 8.45, -8.144], [0.081, 4.871, -8.129], [-4.085, 4.94, -8.046], [4.314, 4.813, -8.044], [-6.256, 8.427, -5.5], [-4.17, 4.816, -5.5], [-2.085, 8.427, -5.5], [4.17, 4.816, -5.5], [0.0, 4.816, -5.5], [-4.17, 7.223, -4.666], [-2.085, 3.612, -4.666], [0.0, 7.223, -4.666], [0.0, 0.0, -4.666], [2.085, 3.612, -4.666], [-4.17, 7.223, -2.112], [-2.085, 3.612, -2.112], [0.0, 7.223, -2.112], [0.0, 0.0, -2.112], [2.085, 3.612, -2.112], [-6.256, 8.427, -1.277], [-4.17, 4.816, -1.277], [-2.085, 8.427, -1.277], [4.17, 4.816, -1.277], [0.0, 4.816, -1.277], [-6.256, 8.427, 1.277], [-4.17, 4.816, 1.277], [-2.085, 8.427, 1.277], [4.17, 4.816, 1.277], [0.0, 4.816, 1.277], [-4.17, 7.223, 2.112], [-2.085, 3.612, 2.112], [0.0, 7.223, 2.112], [0.0, 0.0, 2.112], [2.085, 3.612, 2.112], [-4.17, 7.223, 4.666], [-2.085, 3.612, 4.666], [0.0, 7.223, 4.666], [0.0, 0.0, 4.666], [2.085, 3.612, 4.666], [-6.256, 8.427, 5.5], [-4.17, 4.816, 5.5], [-2.085, 8.427, 5.5], [4.17, 4.816, 5.5], [0.0, 4.816, 5.5], [4.167, 4.81, 8.015], [-1.951, 8.315, 8.04], [2.092, 1.273, 8.047], [-4.363, 4.738, 8.054], [0.028, 4.973, 8.059], [-2.119, 3.671, 8.646], [-2.065, 10.789, 8.711], [-4.146, 7.199, 8.866], [2.079, 3.65, 9.015], [-0.023, 7.229, 9.193], [-1.851, 2.945, 11.006], [-0.158, 0.74, 11.091], [-3.948, 7.226, 11.292], [1.033, 3.421, 11.303], [-3.017, 9.364, 12.412], [-6.28, 7.422, 12.445], [-0.621, 5.148, 12.448], [2.382, 6.897, 12.49], [-0.293, 8.029, 12.911], [2.299, 3.497, 13.729], [-3.424, 6.294, 13.785], [-0.858, 1.769, 13.861], [-2.135, 4.017, 14.328], [1.061, 5.702, 14.365], [-4.737, 8.53, 14.372], [-1.636, 10.37, 14.396], [-5.006, 5.335, 15.585], [-1.833, 7.165, 15.592], [3.868, 4.428, 15.629], [0.745, 2.625, 15.638], [2.636, 6.612, 16.426], [-0.512, 4.796, 16.428], [-6.24, 7.516, 16.433], [-3.115, 9.319, 16.435], [0.371, 6.906, 17.082], [-2.774, 5.126, 17.086], [2.968, 2.394, 17.139], [-0.166, 0.594, 17.147], [-4.038, 7.312, 18.068], [1.689, 4.614, 18.098], [-0.909, 9.12, 18.075], [-1.442, 2.812, 18.112], [-4.299, 4.154, 19.118], [1.43, 1.453, 19.15], [-1.17, 5.962, 19.117], [4.554, 3.257, 19.15], [-5.644, 6.486, 20.118], [0.078, 3.795, 20.153], [-2.517, 8.292, 20.117], [3.203, 5.599, 20.152], [-3.359, 6.14, 20.708], [2.362, 3.45, 20.744], [-0.231, 7.945, 20.709], [-0.767, 1.644, 20.744], [-4.71, 8.483, 21.71], [1.02, 5.77, 21.773], [-1.583, 10.289, 21.71], [-2.106, 3.964, 21.773], [-4.965, 5.31, 22.744], [0.748, 2.635, 22.796], [-1.837, 7.115, 22.745], [3.875, 4.44, 22.793]]}, "structure_relaxed_in_r2scan": {"lattice_angstrom": [[6.256, 3.612, 0.0], [-8.341, 7.223, 0.0], [3.047, 0.507, 38.944]], "species": ["Si", "Si", "Si", "Si", "Si", "Si", "Si", "Si", "Zr", "Zr", "Zr", "Zr", "Zr", "Zr", "Zr", "Zr", "S", "S", "S", "S", "S", "S", "Zr", "Cd", "Cd", "Cd", "Cd", "Cd", "S", "S", "S", "S", "S", "Cd", "Cd", "Cd", "Cd", "Cd", "S", "S", "S", "S", "S", "Cd", "Cd", "Cd", "Cd", "Cd", "S", "S", "S", "S", "S", "Cd", "Cd", "Cd", "Cd", "Cd", "S", "S", "S", "S", "S", "Cd", "Cd", "Cd", "Cd", "Cd", "S", "S", "S", "S", "S", "Cd", "Cd", "Cd", "Cd", "Cd", "S", "S", "S", "S", "S", "Cd", "Cd", "Cd", "Cd", "S", "S", "S", "S", "Cd", "S", "S", "S", "Zr", "Zr", "Zr", "Zr", "Zr", "Zr", "Zr", "Zr", "Si", "Si", "Si", "Si", "Si", "Si", "Si", "Si", "Zr", "Zr", "Zr", "Zr", "Zr", "Zr", "Zr", "Zr", "Si", "Si", "Si", "Si", "Si", "Si", "Si", "Si", "Zr", "Zr", "Zr", "Zr", "Zr", "Zr", "Zr", "Zr"], "cartesian_positions_angstrom": [[5.306, 3.395, -15.264], [2.18, 1.589, -15.263], [-0.4, 6.037, -15.095], [-3.522, 4.232, -15.057], [-2.708, 6.445, -14.637], [0.42, 8.241, -14.633], [-0.11, 1.944, -14.616], [3.013, 3.746, -14.612], [-7.085, 6.824, -13.72], [-3.967, 8.631, -13.707], [1.745, 5.886, -13.395], [-1.348, 4.104, -13.365], [-1.171, 7.375, -12.677], [4.683, 4.466, -12.672], [-4.282, 5.566, -12.653], [1.552, 2.661, -12.674], [-5.501, 7.731, -11.769], [-2.366, 9.547, -11.764], [0.93, 7.374, -11.176], [-2.24, 5.542, -11.143], [2.632, 4.489, -11.165], [-0.586, 2.63, -11.141], [0.192, 4.981, -10.758], [-4.212, 7.186, -9.302], [-2.112, 10.785, -9.268], [-2.153, 3.551, -8.922], [2.252, 3.491, -8.643], [-0.014, 7.433, -8.615], [-6.292, 8.292, -8.142], [-2.226, 8.439, -8.131], [0.074, 4.85, -8.082], [-4.093, 4.914, -8.021], [4.301, 4.796, -8.023], [-6.256, 8.427, -5.5], [-4.17, 4.816, -5.5], [-2.085, 8.427, -5.5], [4.17, 4.816, -5.5], [0.0, 4.816, -5.5], [-4.17, 7.223, -4.666], [-2.085, 3.612, -4.666], [0.0, 7.223, -4.666], [0.0, 0.0, -4.666], [2.085, 3.612, -4.666], [-4.17, 7.223, -2.112], [-2.085, 3.612, -2.112], [0.0, 7.223, -2.112], [0.0, 0.0, -2.112], [2.085, 3.612, -2.112], [-6.256, 8.427, -1.277], [-4.17, 4.816, -1.277], [-2.085, 8.427, -1.277], [4.17, 4.816, -1.277], [0.0, 4.816, -1.277], [-6.256, 8.427, 1.277], [-4.17, 4.816, 1.277], [-2.085, 8.427, 1.277], [4.17, 4.816, 1.277], [0.0, 4.816, 1.277], [-4.17, 7.223, 2.112], [-2.085, 3.612, 2.112], [0.0, 7.223, 2.112], [0.0, 0.0, 2.112], [2.085, 3.612, 2.112], [-4.17, 7.223, 4.666], [-2.085, 3.612, 4.666], [0.0, 7.223, 4.666], [0.0, 0.0, 4.666], [2.085, 3.612, 4.666], [-6.256, 8.427, 5.5], [-4.17, 4.816, 5.5], [-2.085, 8.427, 5.5], [4.17, 4.816, 5.5], [0.0, 4.816, 5.5], [4.179, 4.824, 8.036], [-1.958, 8.312, 8.061], [2.1, 1.274, 8.073], [-4.349, 4.746, 8.073], [0.031, 4.955, 8.077], [-2.119, 3.676, 8.656], [-2.06, 10.783, 8.673], [-4.142, 7.196, 8.87], [2.088, 3.657, 9.009], [-0.016, 7.22, 9.166], [-1.837, 2.949, 11.063], [-0.126, 0.734, 11.101], [-3.928, 7.214, 11.322], [1.041, 3.447, 11.353], [-3.017, 9.369, 12.38], [-6.278, 7.376, 12.412], [-0.639, 5.174, 12.441], [2.35, 6.906, 12.477], [-0.294, 8.054, 12.927], [2.319, 3.48, 13.764], [-3.424, 6.294, 13.82], [-0.86, 1.77, 13.886], [-2.143, 4.014, 14.345], [1.073, 5.679, 14.351], [-4.735, 8.527, 14.376], [-1.651, 10.38, 14.398], [-4.991, 5.314, 15.622], [-1.819, 7.156, 15.622], [3.876, 4.422, 15.668], [0.75, 2.616, 15.659], [2.629, 6.608, 16.43], [-0.511, 4.794, 16.424], [-6.245, 7.51, 16.425], [-3.117, 9.316, 16.426], [0.367, 6.911, 17.107], [-2.773, 5.136, 17.114], [2.966, 2.396, 17.158], [-0.164, 0.596, 17.17], [-4.046, 7.32, 18.057], [1.684, 4.614, 18.097], [-0.916, 9.122, 18.065], [-1.444, 2.81, 18.103], [-4.304, 4.16, 19.12], [1.421, 1.47, 19.174], [-1.175, 5.969, 19.128], [4.547, 3.274, 19.176], [-5.649, 6.489, 20.102], [0.068, 3.804, 20.134], [-2.522, 8.297, 20.101], [3.194, 5.61, 20.137], [-3.359, 6.135, 20.713], [2.354, 3.456, 20.749], [-0.232, 7.942, 20.713], [-0.772, 1.649, 20.748], [-4.716, 8.484, 21.686], [1.015, 5.762, 21.758], [-1.588, 10.288, 21.686], [-2.106, 3.957, 21.765], [-4.96, 5.302, 22.743], [0.756, 2.622, 22.783], [-1.834, 7.11, 22.746], [3.886, 4.425, 22.769]]}}, {"contact_face": "(011)", "contact_strains_percent": [3.1, -4.2], "area_angstrom2": 90.4, "formula": "Cd41S49Si32Zr41", "electron_barrier_eV": 0.27, "hole_barrier_eV": 1.89, "interface_energy_J_per_m2": -0.36, "rough_electron_barrier_at_the_opposite_face_eV": -0.39, "depth_of_the_deepest_atom_whose_bonding_differs_from_the_bulks_angstrom": 4.3, "k_mesh": [4, 2, 1], "largest_force_eV_per_angstrom": 0.076, "relaxation_settled": true, "thickest_mixed_layer_angstrom": 0.8, "contact_atoms": 73, "contact_atoms_over_3.6_angstrom_from_the_semiconductors": 49, "structure_from_the_learned_potential": {"lattice_angstrom": [[6.256, 3.612, 0.0], [-6.256, 10.835, 0.0], [0.939, 4.03, 39.551]], "species": ["Zr", "Zr", "Zr", "Zr", "Si", "Si", "Si", "Si", "Si", "Si", "Si", "Si", "Zr", "Zr", "Zr", "Zr", "Zr", "Zr", "Zr", "Zr", "S", "S", "S", "S", "S", "S", "S", "Zr", "Cd", "Cd", "Cd", "Cd", "Cd", "Cd", "S", "S", "S", "S", "S", "S", "Cd", "Cd", "Cd", "Cd", "Cd", "Cd", "S", "S", "S", "S", "S", "S", "Cd", "Cd", "Cd", "Cd", "Cd", "Cd", "S", "S", "S", "S", "S", "S", "Cd", "Cd", "Cd", "Cd", "Cd", "Cd", "S", "S", "S", "S", "S", "S", "Cd", "Cd", "Cd", "Cd", "Cd", "Cd", "S", "S", "S", "S", "S", "S", "Cd", "Cd", "Cd", "Cd", "Cd", "Cd", "S", "S", "S", "S", "S", "S", "Cd", "Cd", "Cd", "Cd", "Cd", "S", "S", "S", "S", "S", "S", "Zr", "Zr", "Zr", "Zr", "Zr", "Zr", "Zr", "Zr", "Si", "Si", "Si", "Si", "Si", "Si", "Si", "Si", "Zr", "Zr", "Zr", "Zr", "Zr", "Zr", "Zr", "Zr", "Si", "Si", "Si", "Si", "Si", "Si", "Si", "Si", "Zr", "Zr", "Zr", "Zr", "Zr", "Zr", "Zr", "Zr", "Si", "Si", "Si", "Si", "Si", "Si", "Si", "Si", "Zr", "Zr", "Zr", "Zr"], "cartesian_positions_angstrom": [[1.765, 9.453, -15.858], [2.475, 6.21, -15.826], [-0.719, 11.644, -15.791], [4.876, 4.018, -15.771], [-1.053, 9.085, -15.044], [2.07, 3.656, -15.004], [-2.079, 4.876, -15.021], [-5.251, 10.274, -14.95], [0.596, 7.48, -14.399], [-4.646, 8.068, -14.26], [-1.504, 2.722, -14.217], [-2.624, 12.905, -14.166], [-2.189, 7.133, -13.553], [0.19, 4.972, -13.497], [-2.967, 10.306, -13.426], [0.846, 1.743, -13.382], [0.357, 9.709, -12.831], [2.795, 7.721, -12.814], [-0.283, 12.977, -12.731], [3.383, 4.486, -12.697], [-0.278, 7.23, -11.636], [1.241, 3.558, -11.552], [5.576, 4.303, -11.48], [-3.642, 6.373, -11.444], [-1.298, 11.007, -11.346], [-4.382, 9.725, -11.218], [2.928, 6.285, -10.834], [-2.201, 8.655, -10.816], [-6.102, 10.888, -9.07], [2.113, 3.763, -9.07], [0.22, 7.058, -9.044], [1.985, 10.675, -8.887], [4.24, 7.059, -8.826], [-2.046, 11.087, -8.67], [-2.047, 8.449, -8.23], [2.09, 1.351, -8.096], [-0.029, 4.775, -8.09], [0.131, 12.118, -8.065], [2.109, 8.35, -8.028], [4.25, 4.637, -8.023], [0.0, 12.039, -5.5], [-4.17, 12.039, -5.5], [2.085, 8.427, -5.5], [-2.085, 8.427, -5.5], [4.17, 4.816, -5.5], [0.0, 4.816, -5.5], [2.085, 10.835, -4.666], [-2.085, 10.835, -4.666], [4.17, 7.223, -4.666], [0.0, 7.223, -4.666], [0.0, 0.0, -4.666], [2.085, 3.612, -4.666], [2.085, 10.835, -2.112], [-2.085, 10.835, -2.112], [4.17, 7.223, -2.112], [0.0, 7.223, -2.112], [0.0, 0.0, -2.112], [2.085, 3.612, -2.112], [0.0, 12.039, -1.277], [-4.17, 12.039, -1.277], [2.085, 8.427, -1.277], [-2.085, 8.427, -1.277], [4.17, 4.816, -1.277], [0.0, 4.816, -1.277], [0.0, 12.039, 1.277], [-4.17, 12.039, 1.277], [2.085, 8.427, 1.277], [-2.085, 8.427, 1.277], [4.17, 4.816, 1.277], [0.0, 4.816, 1.277], [2.085, 10.835, 2.112], [-2.085, 10.835, 2.112], [4.17, 7.223, 2.112], [0.0, 7.223, 2.112], [0.0, 0.0, 2.112], [2.085, 3.612, 2.112], [2.085, 10.835, 4.666], [-2.085, 10.835, 4.666], [4.17, 7.223, 4.666], [0.0, 7.223, 4.666], [0.0, 0.0, 4.666], [2.085, 3.612, 4.666], [0.0, 12.039, 5.5], [-4.17, 12.039, 5.5], [2.085, 8.427, 5.5], [-2.085, 8.427, 5.5], [4.17, 4.816, 5.5], [0.0, 4.816, 5.5], [-2.123, 8.472, 7.93], [0.02, 4.873, 8.03], [4.172, 4.714, 8.055], [0.113, 12.079, 8.066], [1.936, 8.515, 8.066], [-4.224, 12.002, 8.08], [4.125, 7.235, 8.647], [-2.044, 10.873, 8.867], [-0.116, 7.218, 8.899], [2.051, 3.567, 8.936], [-4.082, 7.244, 9.028], [6.228, 3.599, 9.104], [-2.005, 7.606, 10.79], [-2.188, 3.924, 11.062], [-1.469, 11.245, 11.274], [2.602, 3.399, 11.4], [-0.493, 14.021, 11.66], [0.019, 9.018, 11.834], [2.089, 6.144, 11.845], [-0.572, 2.492, 12.532], [-4.136, 11.298, 12.547], [-1.241, 5.799, 12.586], [-3.841, 7.938, 12.648], [0.69, 7.302, 13.649], [3.501, 5.203, 13.718], [0.275, 10.647, 13.733], [-2.347, 12.75, 13.761], [0.44, 1.105, 14.486], [-3.53, 9.696, 14.513], [-0.446, 4.225, 14.51], [-2.778, 6.524, 14.55], [2.033, 3.358, 15.186], [3.063, 7.535, 15.184], [-0.03, 13.005, 15.216], [-1.12, 8.753, 15.239], [-0.511, 6.571, 16.015], [4.693, 5.961, 16.038], [-3.631, 12.024, 16.045], [1.541, 11.403, 16.052], [1.882, 5.599, 16.779], [1.192, 8.821, 16.778], [4.331, 3.413, 16.8], [-1.244, 11.036, 16.797], [-4.936, 10.172, 17.575], [-1.814, 4.737, 17.554], [-2.46, 7.977, 17.575], [0.672, 2.567, 17.574], [-0.074, 6.999, 18.382], [-3.2, 12.433, 18.396], [0.971, 11.219, 18.393], [4.091, 5.803, 18.393], [2.58, 9.618, 19.078], [5.704, 4.219, 19.086], [-2.626, 10.237, 19.078], [0.496, 4.816, 19.088], [2.214, 7.064, 19.897], [-0.906, 12.497, 19.887], [-0.23, 9.263, 19.884], [2.887, 3.852, 19.904], [-3.903, 8.403, 20.64], [-0.782, 2.988, 20.662], [-1.448, 6.203, 20.654], [-4.583, 11.638, 20.652], [0.937, 5.238, 21.481], [-2.185, 10.67, 21.441], [2.003, 9.451, 21.456], [5.107, 4.051, 21.47], [3.602, 7.851, 22.174], [0.469, 13.293, 22.144], [-1.601, 8.474, 22.149], [1.508, 3.053, 22.187], [3.229, 5.298, 23.028], [0.119, 10.729, 22.934], [0.783, 7.503, 22.989], [-2.355, 12.924, 22.986]]}, "structure_relaxed_in_r2scan": {"lattice_angstrom": [[6.256, 3.612, 0.0], [-6.256, 10.835, 0.0], [0.995, 3.958, 39.608]], "species": ["Zr", "Zr", "Zr", "Zr", "Si", "Si", "Si", "Si", "Si", "Si", "Si", "Si", "Zr", "Zr", "Zr", "Zr", "Zr", "Zr", "Zr", "Zr", "S", "S", "S", "S", "S", "S", "S", "Zr", "Cd", "Cd", "Cd", "Cd", "Cd", "Cd", "S", "S", "S", "S", "S", "S", "Cd", "Cd", "Cd", "Cd", "Cd", "Cd", "S", "S", "S", "S", "S", "S", "Cd", "Cd", "Cd", "Cd", "Cd", "Cd", "S", "S", "S", "S", "S", "S", "Cd", "Cd", "Cd", "Cd", "Cd", "Cd", "S", "S", "S", "S", "S", "S", "Cd", "Cd", "Cd", "Cd", "Cd", "Cd", "S", "S", "S", "S", "S", "S", "Cd", "Cd", "Cd", "Cd", "Cd", "Cd", "S", "S", "S", "S", "S", "S", "Cd", "Cd", "Cd", "Cd", "Cd", "S", "S", "S", "S", "S", "S", "Zr", "Zr", "Zr", "Zr", "Zr", "Zr", "Zr", "Zr", "Si", "Si", "Si", "Si", "Si", "Si", "Si", "Si", "Zr", "Zr", "Zr", "Zr", "Zr", "Zr", "Zr", "Zr", "Si", "Si", "Si", "Si", "Si", "Si", "Si", "Si", "Zr", "Zr", "Zr", "Zr", "Zr", "Zr", "Zr", "Zr", "Si", "Si", "Si", "Si", "Si", "Si", "Si", "Si", "Zr", "Zr", "Zr", "Zr"], "cartesian_positions_angstrom": [[1.736, 9.455, -15.889], [2.448, 6.213, -15.841], [-0.729, 11.648, -15.822], [4.856, 4.013, -15.782], [-1.087, 9.092, -15.055], [2.046, 3.662, -14.989], [-2.109, 4.888, -14.996], [-5.264, 10.298, -14.951], [0.548, 7.48, -14.444], [-4.656, 8.07, -14.287], [-1.528, 2.7, -14.261], [-2.649, 12.881, -14.194], [-2.209, 7.138, -13.534], [0.192, 5.0, -13.497], [-2.98, 10.296, -13.41], [0.803, 1.749, -13.355], [0.354, 9.699, -12.837], [2.708, 7.68, -12.824], [-0.308, 12.958, -12.771], [3.382, 4.474, -12.713], [-0.215, 7.224, -11.643], [1.25, 3.554, -11.544], [5.548, 4.238, -11.443], [-3.635, 6.347, -11.432], [-1.286, 10.991, -11.332], [-4.362, 9.77, -11.212], [2.964, 6.278, -10.807], [-2.165, 8.632, -10.798], [-6.061, 10.875, -9.081], [2.134, 3.792, -9.079], [0.291, 7.046, -9.083], [2.006, 10.693, -8.921], [4.284, 7.059, -8.852], [-2.06, 11.071, -8.73], [-1.996, 8.443, -8.21], [2.104, 1.369, -8.065], [-0.01, 4.779, -8.055], [0.128, 12.106, -8.047], [2.146, 8.366, -8.006], [4.28, 4.635, -7.991], [0.0, 12.039, -5.5], [-4.17, 12.039, -5.5], [2.085, 8.427, -5.5], [-2.085, 8.427, -5.5], [4.17, 4.816, -5.5], [0.0, 4.816, -5.5], [2.085, 10.835, -4.666], [-2.085, 10.835, -4.666], [4.17, 7.223, -4.666], [0.0, 7.223, -4.666], [0.0, 0.0, -4.666], [2.085, 3.612, -4.666], [2.085, 10.835, -2.112], [-2.085, 10.835, -2.112], [4.17, 7.223, -2.112], [0.0, 7.223, -2.112], [0.0, 0.0, -2.112], [2.085, 3.612, -2.112], [0.0, 12.039, -1.277], [-4.17, 12.039, -1.277], [2.085, 8.427, -1.277], [-2.085, 8.427, -1.277], [4.17, 4.816, -1.277], [0.0, 4.816, -1.277], [0.0, 12.039, 1.277], [-4.17, 12.039, 1.277], [2.085, 8.427, 1.277], [-2.085, 8.427, 1.277], [4.17, 4.816, 1.277], [0.0, 4.816, 1.277], [2.085, 10.835, 2.112], [-2.085, 10.835, 2.112], [4.17, 7.223, 2.112], [0.0, 7.223, 2.112], [0.0, 0.0, 2.112], [2.085, 3.612, 2.112], [2.085, 10.835, 4.666], [-2.085, 10.835, 4.666], [4.17, 7.223, 4.666], [0.0, 7.223, 4.666], [0.0, 0.0, 4.666], [2.085, 3.612, 4.666], [0.0, 12.039, 5.5], [-4.17, 12.039, 5.5], [2.085, 8.427, 5.5], [-2.085, 8.427, 5.5], [4.17, 4.816, 5.5], [0.0, 4.816, 5.5], [-2.134, 8.465, 7.94], [0.006, 4.867, 8.058], [4.175, 4.731, 8.072], [0.105, 12.075, 8.088], [1.94, 8.524, 8.087], [-4.223, 11.991, 8.099], [4.114, 7.24, 8.669], [-2.048, 10.859, 8.864], [-0.118, 7.226, 8.871], [2.049, 3.568, 8.899], [-4.086, 7.256, 9.01], [6.225, 3.6, 9.081], [-1.942, 7.711, 10.845], [-2.29, 3.933, 11.112], [-1.469, 11.249, 11.307], [2.627, 3.37, 11.378], [-0.514, 14.05, 11.708], [0.135, 9.043, 11.794], [2.018, 6.08, 11.829], [-0.565, 2.568, 12.515], [-4.186, 11.337, 12.548], [-1.282, 5.845, 12.582], [-3.867, 8.004, 12.637], [0.712, 7.321, 13.666], [3.524, 5.221, 13.689], [0.26, 10.647, 13.74], [-2.344, 12.785, 13.756], [0.417, 1.104, 14.486], [-3.525, 9.719, 14.504], [-0.446, 4.241, 14.477], [-2.794, 6.556, 14.529], [2.026, 3.396, 15.204], [3.05, 7.573, 15.194], [-0.046, 13.038, 15.248], [-1.126, 8.79, 15.26], [-0.52, 6.587, 15.995], [4.682, 5.978, 16.024], [-3.644, 12.037, 16.022], [1.529, 11.418, 16.034], [1.882, 5.628, 16.78], [1.186, 8.836, 16.793], [4.312, 3.433, 16.803], [-1.248, 11.064, 16.81], [-4.916, 10.175, 17.583], [-1.799, 4.744, 17.541], [-2.47, 7.968, 17.562], [0.658, 2.546, 17.564], [-0.069, 7.005, 18.394], [-3.198, 12.438, 18.406], [0.97, 11.222, 18.416], [4.081, 5.806, 18.402], [2.588, 9.597, 19.082], [5.71, 4.203, 19.09], [-2.616, 10.219, 19.085], [0.504, 4.796, 19.084], [2.211, 7.048, 19.921], [-0.906, 12.481, 19.918], [-0.221, 9.257, 19.912], [2.897, 3.85, 19.924], [-3.879, 8.368, 20.674], [-0.764, 2.96, 20.677], [-1.431, 6.168, 20.658], [-4.567, 11.599, 20.666], [0.947, 5.218, 21.524], [-2.172, 10.638, 21.478], [2.017, 9.427, 21.488], [5.116, 4.027, 21.498], [3.629, 7.81, 22.198], [0.49, 13.254, 22.165], [-1.577, 8.419, 22.181], [1.523, 3.01, 22.212], [3.238, 5.244, 23.068], [0.127, 10.668, 22.968], [0.822, 7.477, 23.034], [-2.317, 12.888, 23.022]]}}], "notes_on_the_results": {"notes": ["in cells 1 and 2 the two interfaces together are rich in the semiconductor's anions, as the search could choose among a face's endings and add atoms; a real contact with fewer to draw on could have another barrier", "a negative interface energy may mean that the two crystals gain by reacting, or may come from where a free chemical potential was put in its range. The barrier is that of the arrangements found, and another search could give a different one", "the search could add or remove atoms at the chemical potentials given, as if from a reservoir, and the interface energy includes what that gained; had the two crystals been their only source, with pure elements left over, the same cells would give 1.03 J/m², or less if those elements reacted in turn", "the calculated gap is 0.2 to 0.4 eV narrower than the measured one"]}, "run_times": ["structure search with the learned potential PET-MAD, 3 runs (116 to 163 atoms): 626 to 1,017 s each on 16 vCPUs (AMD EPYC).", "r²SCAN relaxation in our DFT code, 2 runs (135 to 163 atoms): 185 to 186 s each on 16 vCPUs (AMD EPYC, Intel Xeon).", "r²SCAN single point in our DFT code (135 atoms): 621 s on 16 vCPUs (AMD EPYC).", "r²SCAN single point in our DFT code (163 atoms): 412 s on 16 vCPUs (Intel Xeon)."]}